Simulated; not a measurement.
{"material": "amorphous SiO₂/largely crystalline HfO₂ with an oxide layer of 50% Gd and 50% Zr", "family": "dipole layers between amorphous silica and largely crystalline hafnia", "design": {"dopant": "Gd", "codopant": "Zr", "share": 50}, "added_cations_1e14_per_cm2": {"Gd": 3.63, "Zr": 3.63}, "method": "Learned potentials made this structure. NEP89 quenched the two films, and PET-MAD relaxed them, and then, with every mass set to 25 u, melted the middle of the stack at 5000 K, held it at 3200 K for 4.5 ps, cooled it to 1400 K in 9 ps and then to 100 K, and relaxed it. r²SCAN in VASP at 420 eV (PAW, Γ point, dipole correction) then relaxed it for up to 12 steps, towards 0.12 eV/Å. Atoms tagged 0 stayed where the potentials put them, and those tagged 2 moved as one body. A threshold shift is the vacuum step of a blank, which is the same stack with a layer of HfO₂, less this stack's. The learned potential is poor for open 4f shells, so it melted Y in place of Gd, and only the DFT relaxation tells the two apart. There Gd is trivalent, with its 4f electrons held in the core, so their levels are left out of the gap. Our DFT code has no PAW file of Eu, Gd or Yb with 4f in the core, so VASP calculated these cells. The undoped ones are our DFT code's.", "check_against_measurements": "This method missed its check: for six elements, differences between mean shifts were 0.32 V off, where 0.25 was allowed and predicting no change gives 0.44. That supports a large change's direction, and not its size. The other quantities are unchecked. Measured with Gd alone, in other stacks: about −0.35 V from a cap of unknown dose, though +0.11 V without the gate's silicon overlayer (Caraveo-Frescas et al., Applied Physics Letters, 2012). No measured shift was compared for Zr.", "limits": "There is no silicon channel, gate metal or fixed charge, and the layer was put at the interface by hand. The potentials have no explicit long-range electrostatics. PET-MAD's energies favour large dipoles more than r²SCAN's do, so it probably exaggerates differences between layers. The slab's free faces can set its gap. The melt's height is fixed by an assumed volume for each oxide, which the added thickness mostly repeats.", "note": "This is one small glass. Its step scatters from glass to glass by 0.6 to 1.2 V, depending on the layer, so only the mean of many is a prediction. A state's shares are of its weight inside VASP's PAW spheres, and another division would give other shares.", "zero_of_the_shifts": "The blank only adds HfO₂ to HfO₂, which should shift nothing, yet its vacuum step lies 0.26 ± 0.05 V from that of the stack with no layer, for an unknown cause. So the zero of these shifts is unsure by about that much, and those from the blank were mostly more negative than the measured ones. This layer's mean shift is negative from the blank and positive from the stack with no layer, so the calculation doesn't show which way it moves a threshold.", "threshold_shift_of_all_cells_V": {"mean": -0.202, "standard_error": 0.063, "cells": 128, "mean_from_the_stack_with_no_layer": 0.063}, "r2SCAN": {"vacuum_step_hafnia_less_silica_eV": -0.993, "slab_gap_eV": 4.391, "highest_filled_state_shares": {"O": 0.95, "Si": 0.0, "Hf": 0.05, "Zr": 0.0, "Gd": 0.0}, "lowest_empty_state_shares": {"O": 0.11, "Si": 0.01, "Hf": 0.3, "Zr": 0.55, "Gd": 0.03}, "threshold_shift_V": -0.862, "largest_force_left_eV_per_angstrom": 0.19, "dopants": {"Gd": {"effective_coordination_number": 5.23, "oxygen_bond_angstrom": 2.284, "share_of_its_oxygens_on_Si": 0.26, "share_of_its_oxygens_on_Hf": 0.74}, "Zr": {"effective_coordination_number": 5.19, "oxygen_bond_angstrom": 2.099, "share_of_its_oxygens_on_Si": 0.38, "share_of_its_oxygens_on_Hf": 0.57}}, "Si_O_Si_bridges": 43, "oxygens_on_one_Si": 10, "O_O_bonds": 0}, "structure_from_the_learned_potentials": {"cell_angstrom": [10.5, 10.5, 29.0], "elements": "O O O O O O O O O O Si O O Si O Si O Si Si Si O O Si O Si Si O O O O O O O O O Si Si Si Si O O O O Si Si Si Si O O O O O O Si O Si Si Si O Si Si O O O Si O O O O O O O Hf O O Hf O O O Hf Hf O Hf O Hf Hf Hf Hf O Hf O O Hf O O O Hf Hf Hf O O O O O O O O O O O O Hf Hf O Hf Hf O O O Hf O O Hf O O O O O Hf O O O O O O Hf O O Hf O O O O Hf O Zr O O O O O O Gd O Zr O O Gd Gd O O O O Zr Gd Zr", "tags": "0000001010011001100101110011100000010111111100110101001010111010101111111112112222111122112121221122222111122212112212111111212121221221221122221111111111111111111111", "positions_angstrom": [[5.554, 1.892, 6.169], [6.562, 4.452, 5.66], [10.26, 9.547, 7.606], [0.335, 1.472, 8.725], [4.855, 10.169, 7.533], [3.696, 0.195, 5.192], [10.495, 6.098, 12.849], [0.95, 10.071, 5.279], [2.069, 10.122, 12.412], [6.982, 8.707, 7.634], [5.445, 3.518, 6.463], [3.321, 8.174, 13.358], [4.144, 1.943, 12.216], [2.313, 3.588, 6.096], [0.058, 5.784, 7.871], [3.419, 7.443, 9.585], [2.483, 4.701, 12.696], [0.138, 5.9, 6.257], [1.889, 1.726, 8.328], [3.361, 9.182, 12.141], [4.656, 7.613, 8.438], [1.925, 7.253, 8.94], [10.413, 6.372, 14.482], [8.188, 3.995, 9.564], [2.177, 0.62, 5.652], [10.296, 10.442, 8.934], [6.86, 3.507, 11.776], [1.545, 1.944, 11.617], [8.169, 1.696, 10.554], [8.821, 9.131, 5.575], [3.919, 3.954, 6.005], [5.776, 3.847, 8.053], [0.394, 7.495, 5.907], [2.238, 0.575, 7.261], [6.264, 9.827, 5.393], [6.086, 9.363, 11.429], [7.304, 8.705, 6.02], [3.119, 2.216, 11.019], [0.647, 6.27, 9.315], [8.014, 5.802, 11.897], [8.934, 10.051, 9.725], [6.142, 5.437, 10.119], [3.39, 8.721, 10.588], [2.67, 4.999, 11.091], [7.601, 5.665, 6.103], [6.919, 4.729, 8.857], [8.606, 0.293, 11.139], [4.805, 10.021, 12.236], [7.612, 5.646, 7.725], [3.604, 6.234, 10.647], [9.173, 5.46, 5.656], [9.951, 0.404, 12.072], [2.057, 3.175, 7.644], [10.387, 9.056, 6.063], [0.923, 10.063, 10.096], [5.102, 0.3, 6.049], [6.514, 5.085, 11.674], [5.566, 8.991, 8.399], [1.258, 5.109, 10.281], [0.976, 0.368, 11.506], [8.291, 3.214, 11.004], [7.103, 7.134, 5.566], [6.165, 7.866, 11.915], [1.957, 2.213, 5.23], [9.379, 6.747, 11.821], [1.336, 4.87, 5.746], [5.922, 9.558, 9.852], [9.543, 3.465, 11.941], [3.414, 3.708, 10.511], [9.987, 6.915, 10.311], [2.938, 1.458, 9.571], [7.334, 10.245, 11.966], [3.13, 8.724, 15.271], [7.045, 1.94, 17.727], [8.068, 4.83, 18.76], [1.349, 7.276, 22.275], [4.958, 7.231, 20.115], [9.78, 6.678, 17.402], [8.349, 5.911, 23.751], [10.099, 4.611, 23.38], [4.851, 2.027, 22.278], [4.851, 5.908, 23.747], [10.032, 6.715, 19.452], [8.572, 2.067, 20.064], [1.573, 1.631, 16.201], [4.666, 6.181, 16.932], [6.597, 9.86, 23.377], [6.602, 4.615, 23.378], [8.805, 7.996, 12.659], [6.482, 8.908, 16.95], [6.598, 8.388, 21.985], [0.201, 4.823, 19.065], [1.348, 2.026, 22.279], [9.842, 1.089, 17.9], [1.348, 8.716, 23.8], [8.347, 0.658, 23.755], [3.105, 7.746, 19.55], [9.945, 0.13, 19.698], [10.097, 9.862, 23.378], [3.1, 3.137, 21.994], [10.099, 3.138, 21.992], [8.346, 8.717, 23.797], [4.852, 3.468, 23.805], [3.729, 6.386, 15.121], [1.346, 7.182, 20.225], [4.902, 1.783, 20.042], [5.799, 10.126, 18.314], [4.846, 0.658, 23.75], [10.099, 8.387, 21.988], [3.099, 8.389, 21.988], [7.042, 1.186, 14.725], [8.348, 7.276, 22.273], [6.768, 0.874, 19.505], [1.674, 9.985, 16.115], [4.848, 7.276, 22.273], [3.1, 4.611, 23.38], [8.835, 3.586, 16.66], [1.35, 5.907, 23.748], [8.128, 9.985, 19.807], [6.565, 5.964, 19.645], [2.901, 9.612, 19.165], [8.294, 9.826, 16.511], [8.072, 5.439, 16.727], [10.259, 1.689, 15.129], [8.35, 3.468, 23.805], [8.236, 7.107, 20.178], [10.096, 5.859, 21.792], [1.24, 1.542, 20.075], [8.349, 2.025, 22.28], [2.843, 6.615, 17.962], [1.348, 3.465, 23.808], [3.092, 0.61, 21.794], [6.716, 7.048, 17.756], [3.099, 5.86, 21.794], [10.095, 0.609, 21.795], [3.077, 0.996, 19.509], [4.849, 8.716, 23.801], [6.596, 0.61, 21.794], [9.568, 3.208, 18.579], [3.244, 1.683, 17.619], [1.346, 0.657, 23.752], [6.601, 5.86, 21.79], [6.602, 3.138, 21.991], [3.098, 9.863, 23.378], [4.478, 8.277, 16.736], [5.216, 1.188, 13.855], [8.774, 6.333, 14.896], [4.963, 2.899, 14.887], [6.497, 8.32, 14.985], [2.286, 2.799, 14.752], [0.56, 4.992, 15.06], [4.134, 10.432, 14.895], [5.072, 2.987, 17.263], [5.689, 5.506, 13.008], [8.436, 1.407, 16.112], [5.243, 4.877, 18.559], [3.505, 4.414, 16.529], [1.408, 5.087, 17.131], [10.288, 8.879, 16.706], [10.429, 8.845, 18.87], [6.238, 5.111, 16.038], [0.872, 3.04, 17.42], [0.747, 7.618, 15.099], [7.088, 7.182, 13.573], [0.533, 3.367, 13.437], [3.762, 4.461, 14.406]]}, "structure_after_r2SCAN": {"cell_angstrom": [10.5, 10.5, 29.0], "elements": "O O O O O O O O O O Si O O Si O Si O Si Si Si O O Si O Si Si O O O O O O O O O Si Si Si Si O O O O Si Si Si Si O O O O O O Si O Si Si Si O Si Si O O O Si O O O O O O O Hf O O Hf O O O Hf Hf O Hf O Hf Hf Hf Hf O Hf O O Hf O O O Hf Hf Hf O O O O O O O O O O O O Hf Hf O Hf Hf O O O Hf O O Hf O O O O O Hf O O O O O O Hf O O Hf O O O O Hf O Zr O O O O O O Gd O Zr O O Gd Gd O O O O Zr Gd Zr", "tags": "0000001010011001100101110011100000010111111100110101001010111010101111111112112222111122112121221122222111122212112212111111212121221221221122221111111111111111111111", "positions_angstrom": [[5.554, 1.892, 6.169], [6.562, 4.452, 5.66], [10.26, 9.547, 7.606], [0.335, 1.472, 8.725], [4.855, 10.169, 7.533], [3.696, 0.195, 5.192], [10.592, 6.435, 12.59], [0.95, 10.071, 5.279], [2.097, 10.195, 12.376], [6.982, 8.707, 7.634], [5.445, 3.518, 6.463], [3.441, 8.256, 13.184], [4.183, 2.11, 12.107], [2.313, 3.588, 6.096], [0.058, 5.784, 7.871], [3.382, 7.51, 9.514], [2.544, 4.776, 12.561], [0.138, 5.9, 6.257], [1.889, 1.726, 8.328], [3.388, 9.291, 12.002], [4.656, 7.613, 8.438], [1.882, 7.339, 8.881], [10.668, 6.662, 14.208], [8.191, 3.989, 9.53], [2.177, 0.62, 5.652], [10.296, 10.442, 8.934], [6.904, 3.555, 11.759], [1.558, 1.995, 11.537], [8.229, 1.72, 10.581], [8.821, 9.131, 5.575], [3.919, 3.954, 6.005], [5.776, 3.847, 8.053], [0.394, 7.495, 5.907], [2.238, 0.575, 7.261], [6.264, 9.827, 5.393], [6.102, 9.382, 11.408], [7.304, 8.705, 6.02], [3.129, 2.289, 10.927], [0.608, 6.359, 9.27], [8.008, 5.887, 11.922], [8.934, 10.064, 9.738], [6.163, 5.474, 10.093], [3.364, 8.823, 10.461], [2.66, 5.07, 10.968], [7.601, 5.665, 6.103], [6.919, 4.729, 8.857], [8.614, 0.297, 11.16], [4.801, 10.156, 12.055], [7.612, 5.646, 7.725], [3.594, 6.304, 10.556], [9.173, 5.46, 5.656], [9.969, 0.422, 12.077], [2.057, 3.175, 7.644], [10.387, 9.056, 6.063], [0.922, 10.072, 10.096], [5.102, 0.3, 6.049], [6.532, 5.13, 11.641], [5.566, 8.991, 8.399], [1.213, 5.224, 10.253], [0.982, 0.421, 11.482], [8.328, 3.248, 10.978], [7.103, 7.134, 5.566], [6.102, 7.9, 11.937], [1.957, 2.213, 5.23], [9.319, 6.92, 11.665], [1.336, 4.87, 5.746], [5.992, 9.539, 9.83], [9.575, 3.592, 11.876], [3.329, 3.764, 10.328], [9.872, 7.01, 10.135], [2.963, 1.442, 9.538], [7.277, 10.358, 11.969], [3.27, 8.83, 15.066], [7.479, 2.28, 17.459], [8.496, 5.19, 18.469], [1.662, 7.578, 21.861], [5.29, 7.488, 19.721], [10.12, 6.883, 17.081], [8.662, 6.212, 23.336], [10.412, 4.913, 22.965], [5.164, 2.329, 21.864], [5.164, 6.209, 23.333], [10.343, 6.896, 19.122], [8.886, 2.316, 19.695], [1.739, 1.759, 15.992], [4.976, 6.369, 16.583], [6.91, 10.162, 22.963], [6.915, 4.916, 22.964], [8.713, 8.196, 12.405], [6.634, 9.237, 16.642], [6.911, 8.689, 21.571], [0.54, 5.027, 18.729], [1.661, 2.327, 21.865], [10.187, 1.248, 17.507], [1.661, 9.018, 23.386], [8.66, 0.96, 23.34], [3.419, 7.938, 19.183], [10.243, 0.355, 19.316], [10.41, 10.163, 22.964], [3.413, 3.438, 21.579], [10.412, 3.439, 21.577], [8.659, 9.018, 23.383], [5.166, 3.769, 23.39], [3.772, 6.528, 14.952], [1.647, 7.43, 19.838], [5.182, 2.082, 19.635], [5.971, 10.651, 17.838], [5.159, 0.96, 23.335], [10.412, 8.689, 21.574], [3.412, 8.69, 21.573], [7.222, 1.391, 14.502], [8.662, 7.577, 21.858], [7.084, 1.17, 19.161], [1.876, 10.148, 15.883], [5.161, 7.577, 21.859], [3.413, 4.913, 22.966], [9.057, 3.934, 16.277], [1.663, 6.208, 23.334], [8.391, 10.251, 19.35], [6.926, 6.296, 19.257], [3.177, 9.799, 18.81], [8.45, 10.082, 16.223], [8.401, 5.802, 16.43], [10.469, 1.837, 14.832], [8.663, 3.77, 23.39], [8.557, 7.421, 19.803], [10.409, 6.16, 21.378], [1.542, 1.746, 19.685], [8.662, 2.326, 21.865], [3.208, 6.698, 17.712], [1.661, 3.767, 23.393], [3.404, 0.911, 21.379], [7.076, 7.405, 17.448], [3.412, 6.162, 21.379], [10.408, 0.911, 21.38], [3.368, 1.164, 19.188], [5.162, 9.017, 23.387], [6.909, 0.911, 21.379], [9.822, 3.493, 18.192], [3.391, 1.848, 17.314], [1.659, 0.958, 23.338], [6.914, 6.161, 21.376], [6.915, 3.44, 21.576], [3.41, 10.164, 22.964], [4.686, 8.439, 16.531], [5.4, 1.274, 13.609], [9.07, 6.82, 14.708], [5.183, 3.011, 14.648], [6.604, 8.746, 14.696], [2.482, 2.988, 14.628], [0.69, 5.239, 14.773], [4.318, 10.547, 14.681], [5.298, 2.973, 16.987], [5.564, 5.498, 12.87], [8.654, 1.625, 15.81], [5.822, 5.091, 18.024], [3.938, 4.562, 16.276], [1.754, 5.28, 16.757], [10.442, 9.098, 16.381], [10.691, 9.063, 18.548], [6.666, 5.916, 15.344], [1.06, 3.26, 17.088], [1.095, 7.845, 14.823], [7.113, 7.275, 13.592], [0.638, 3.481, 13.319], [3.973, 4.565, 14.126]]}, "run_times": ["melt and quench of 2 cells with the learned potential PET-MAD, 64 runs (166 atoms): 2,068 to 4,930 s each on 4 vCPUs (AMD EPYC, Intel Xeon).", "r²SCAN relaxation in VASP, 128 runs (166 atoms): 1,004 to 11,550 s each on 16 vCPUs (AMD EPYC, Intel Xeon).", "HSE06 single point in VASP, 4 runs (166 atoms): 1,607 to 2,056 s each on 16 vCPUs (AMD EPYC, Intel Xeon)."]}